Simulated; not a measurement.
{"formula": "Cu2HgIn2S5", "space_group": "Cm", "property": "point defect", "of": {"defect": "Cu vacancy", "site": ["Cu", "2a", 0.1904, 0, 0.1943]}, "method": {"name": "HSE06 supercell at one k-point, with the atoms held where r²SCAN left them after a search in PBEsol, and corrected for its size", "program": "VASP 6.6.1, with our DFT code for the band gap and the permittivities, and pydefect 0.10.1 for the correction", "known_error": "This sort of defect wasn't checked systematically, but donors' levels deeper than 0.1 eV were 0.3 eV from measured ones on average, and anion vacancies' 0.5 eV; those tests had no host whose gap r²SCAN closes."}, "notes": ["A shallow level's depth isn't the hybrid's own, since the model takes its mass and permittivity from the study in r²SCAN.", "The remaining notes are on the crystal's structure and ground state.", "r²SCAN puts Cu's and Ag's filled d levels too high, so such a compound's gap is typically 0.6 to 1.1 eV too narrow, and can close."], "caution": "Some of these results are doubtful; see the notes after them.", "values": {"host_band_gap_eV": 0.74, "stable_charges": [0, -1], "transition_levels": [{"charges": "0/-1", "above_valence_band_eV": 0.03, "below_conduction_band_eV": 0.72, "kind": "shallow acceptor"}]}, "structure": {"cell": {"a": 20.693, "b": 3.966, "c": 5.594, "beta": 105.4}, "sites": [["Cu", "2a", 0, 0, 0], ["Cu", "2a", 0.1904, 0, 0.1943], ["Hg", "2a", 0.4031, 0, 0.4162], ["In", "2a", 0.5949, 0, 0.6054], ["In", "2a", 0.7924, 0, 0.8068], ["S", "2a", 0.0946, 0, 0.3321], ["S", "2a", 0.2857, 0, 0.526], ["S", "2a", 0.4997, 0, 0.7936], ["S", "2a", 0.6939, 0, 0.9818], ["S", "2a", 0.9012, 0, 0.1216]], "relaxed_in": "r²SCAN", "starting_structure": "a calculated one, made by putting other elements into a structure from the Materials Project or the Crystallography Open Database and relaxing it with the learned potential PET-OMat"}, "ground_state": {"method": "r²SCAN", "program": "our DFT code", "energy_above_hull_meV_per_atom": 13, "magnetic_order": "none"}, "notes_on_the_results": {"notes": ["Charges from +1 to −1 were calculated, in a supercell of 50 atoms whose images lie 9.7 Å apart. There, at one mean-value k-point, away from Γ, VASP relaxed seven defect structures with PBEsol, and then, with r²SCAN, the best at each charge that the defect held. A relaxation stops, often at its first step in the second functional, once it is predicted to gain under 4 meV more in the first or 8 meV in the second, and that gain is counted. One that runs out of steps may have up to 50 meV left. The size correction (after Kumagai and Oba) uses a static permittivity of 13.9 to 15.8 by axis, from our DFT code's perturbation theory with r²SCAN. That functional gives this crystal next to no gap, so the permittivity is a rough one, from a coarse k-mesh that avoids the points of high symmetry. Of two sites it is on the one that is lowest at a charge of −1, by 0.20 eV in PBEsol. Its other charges were started only there, and on another site its levels may differ.", "VASP then ran HSE06 on two of the defect's structures and on the perfect cell, with the atoms held. Those are the states that were stable in r²SCAN or might become so, and the hybrid hasn't tested any other charge. The valence-band top is the perfect cell's highest level, moved by r²SCAN's step from its k-point to the true top, and the gap of 0.7 eV is HSE06's by our DFT code. Spin–orbit coupling is left out, and may narrow that gap by up to a few tenths of an eV.", "As the Fermi level rises through the gap, the defect's charge goes from 0 to −1. (0/−1) is shallow: no deeper state of its hole was found, and a hydrogen-like model with a calculated band mass of 0.43 free-electron masses binds it by roughly 0.027 eV. No positive state was found to be stable in the gap.", "Counting from the valence-band top, the study from r²SCAN's energies, in the same gap, has (0/−1) shallow, about 0.027 eV from the valence-band top by a hydrogen-like model.", "At a charge of −1, its 4 nearest S (at first 2.32 Å away) move by under 0.05 Å on average.", "In HSE06 some of the charge is in a band at a charge of 0, so that state is left out.", "These further numbers aren't settled. A state at a charge of 0 isn't counted, since some of the charge is in a band. If it is counted, then by HSE06's own states, at 0 and −1, (0/−1) lies 0.06 eV inside the valence band. The energy of so spread a hole depends on the cell. At its one k-point, the perfect crystal's highest filled level lies 0.33 eV below the valence-band top, and the hole gains up to 0.12 eV by exchange with itself.", "With so narrow a gap in r²SCAN the bands are far from parabolic, so the band mass is rough, and so is a shallow level's depth.", "In r²SCAN the crystal's bands meet or nearly do, so its step to the valence-band top is rough."]}, "run_times": {"this_property": ["Our DFT code, r²SCAN single point (10 atoms, 40 k-points): 10 s on 4 vCPUs (AMD EPYC).", "Our DFT code, HSE06 single point with band energies, 2 runs (10 atoms, 100 k-points): 4.4 min (bands at 1 k-point) and 7.2 min (bands at 5 k-points) on 16 vCPUs (AMD EPYC).", "Our DFT code, HSE06 single point (10 atoms, 100 k-points): 3.1 min on 16 vCPUs (AMD EPYC).", "Our DFT code, r²SCAN single point with band energies (10 atoms, 100 k-points, bands at 4 k-points): 22 s on 4 vCPUs (AMD EPYC).", "Our DFT code, r²SCAN DFPT permittivity and Born charges with their ground state (10 atoms, 48 k-points): 2.5 min on 16 vCPUs (AMD EPYC).", "Our DFT code, r²SCAN DFPT Γ-point phonons with their ground state (10 atoms, 48 k-points): 17 min on 16 vCPUs (AMD EPYC).", "pydefect, finite-size charge corrections, 7 runs: 2 to 3 s each on 4 vCPUs (AMD EPYC), summing to 16 s.", "Its runs, timed or not, include those on the perfect crystal, and the semilocal search for the defect's structures."]}}